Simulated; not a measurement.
{"material": "TiAl(101) on CaF₂(111) (fluorite structure)", "family": "metal films on oxides and halides", "design": {"metal": "TiAl(101)", "substrate": "CaF2(111)"}, "interface": "TiAl(101) on CaF₂(111) (fluorite structure)", "metal_structure": "L1₀", "model": "A clean film on a clean face, at 0 K. It is strained to a common cell with at least six of its atoms to a layer, and never to a smaller one or a multiple of that, even where the two lattices match, so it usually meets the face at many different sites. The work of adhesion is the work to part them, or twice the metal's surface energy if that is less. The contact angle follows from it by the Young–Dupré equation.", "method": "r²SCAN+rVV10 with PAW at 450 eV, in the DFT code. The learned potential PET-MAD searched for the face's reconstruction and the film's placing, and DFT relaxed the lowest that it found, with the ceramic's lower half held and the film's outer layers rigid. There is no dipole correction. Each material's crystal and surface energy, and an insulator's band edges, were calculated once beforehand, and aren't among this design's timed runs.", "check_against_measurements": {"summary": "The work of adhesion was compared with published wetting, mostly read at second hand (Harding 1970, Ogino 1973, Li 1992, Gladkikh 2015, and others). Nearly all is of liquid drops, whose works were divided by 0.78, the median ratio of the liquids' measured tensions to the calculated surface energies. On 46 pairs, changes were 0.73 J/m² off, against 0.84 for predicting none, but changes of substrate alone were no better than predicting none, and Fe, Co and Ni on silica came out about 1 J/m² too low. So the least change is supported only for a change of metal. A single contact angle, fitted to all pairs, does better, at 0.60. Pairs that reacted in the laboratory were left out, though some are allowed here, such as Ti on MgO. The angle was not scored, and the height and the barrier are unchecked. Three pairs that were found later, on Y₂O₃ and BaTiO₃, were missed by 0.4 to 0.6 J/m², and leave those figures nearly as they are. Only 16 of the listed crystals were compared, so the rest are unchecked, as are films of Sb, Bi and compounds.", "properties": {"work of adhesion": {"bar": "missed, with an error in a change of 0.73 J/m² where at most 0.45 was allowed, and 73% of signs right where 80% were needed", "least_change_taken_as_resolved": "0.8 J/m²"}}, "failed": {"a work of adhesion's change between two substrates": "an error in a change of 0.68 J/m², against a bar of 0.45 and 0.60 for predicting no change"}}, "warnings": ["The film is perfectly ordered, and none of its elements is let gather at a face. Its contact angle is only formal."], "work_of_adhesion_J_per_m2": 0.53, "work_to_part_J_per_m2": 0.53, "work_to_part_before_sides_relax_J_per_m2": 1.24, "work_to_part_by_PET_MAD_J_per_m2": 0.6, "contact_angle_degrees": 138, "metal_surface_energy_J_per_m2": 2.05, "ceramic_surface_energy_mean_of_both_faces_J_per_m2": 0.6, "first_layer_above_highest_ceramic_atom_angstrom": 1.99, "first_layer_to_nearest_ceramic_atom": {"Al–F": {"least_angstrom": 3.04, "mean_angstrom": 3.2}, "Al–Ca": {"least_angstrom": 3.33, "mean_angstrom": 3.59}, "Ti–F": {"least_angstrom": 2.04, "mean_angstrom": 2.28}, "Ti–Ca": {"least_angstrom": 3.44, "mean_angstrom": 3.54}}, "in_the_top_angstrom_of_a_cell_of_the_bare_face": "1 F and 1 Ca", "area_angstrom2": 101.6, "film_principal_strains": [0.0317, 0.0165], "angle_as_laid_between_film_shortest_in_plane_bond_and_face_shortest_repeat_degrees": 19.1, "k_mesh": [3, 2, 1], "electron_barrier_with_HSE06_edges_eV": 2.74, "ceramic_HSE06_gap_on_its_mesh_eV": 9.53, "barrier_range_over_the_middle_atoms_eV": 0.43, "barrier_definition": "The bulk's HSE06 conduction edge, lined up on the electrostatic potential at the slab's middle atoms, less the slab's r²SCAN+rVV10 Fermi level. The range is the span of those atoms' line-ups. That span is between single sites of a thin, relaxed slab, and isn't the mean's error. In 173 test designs the innermost atoms alone moved the mean by at most about 0.25 eV.", "bulk_HSE06_and_r2SCAN_edges_seconds_on_16_CPUs": 4, "crystals": ["TiAl is indexed in P4/mmm, with a = 2.806 Å, c = 4.057 Å, as DFT relaxed it. It started from the Materials Project's entry mp-1953, which PET-MAD relaxed first."], "structure_relaxed_by_PET_MAD": {"cell_angstrom": [[7.66, 0.0, 0.0], [0.0, 13.267, 0.0], [0.0, 0.0, 28.417]], "elements": ["F", "F", "F", "F", "F", "F", "F", "F", "Ca", "Ca", "Ca", "Ca", "Ca", "Ca", "Ca", "Ca", "F", "F", "F", "F", "F", "F", "F", "F", "F", "F", "F", "F", "F", "F", "F", "F", "Ca", "Ca", "Ca", "Ca", "Ca", "Ca", "Ca", "Ca", "F", "F", "F", "F", "F", "F", "F", "F", "F", "F", "F", "F", "F", "F", "F", "F", "Ca", "Ca", "Ca", "Ca", "Ca", "Ca", "Ca", "Ca", "F", "F", "F", "F", "F", "F", "F", "F", "Ti", "Ti", "Ti", "Ti", "Ti", "Ti", "Ti", "Al", "Al", "Al", "Al", "Al", "Al", "Al", "Ti", "Ti", "Ti", "Ti", "Ti", "Ti", "Ti", "Al", "Al", "Al", "Al", "Al", "Al", "Al", "Ti", "Ti", "Ti", "Ti", "Ti", "Ti", "Ti", "Al", "Al", "Al", "Al", "Al", "Al", "Al", "Ti", "Ti", "Ti", "Ti", "Ti", "Ti", "Ti", "Al", "Al", "Al", "Al", "Al", "Al", "Al"], "positions_angstrom": [[3.834, 8.845, 5.5], [5.749, 12.162, 5.5], [3.834, 2.212, 5.5], [5.749, 5.528, 5.5], [0.004, 8.845, 5.5], [1.919, 12.162, 5.5], [0.004, 2.212, 5.5], [1.919, 5.528, 5.5], [1.916, 7.737, 6.313], [3.831, 11.054, 6.313], [1.916, 1.104, 6.313], [3.831, 4.42, 6.313], [5.746, 7.737, 6.313], [0.001, 11.054, 6.313], [5.746, 1.104, 6.313], [0.001, 4.42, 6.313], [0.002, 6.633, 7.116], [1.917, 9.95, 7.116], [0.002, 13.266, 7.116], [1.917, 3.316, 7.116], [3.832, 6.633, 7.116], [5.747, 9.95, 7.116], [3.832, 13.266, 7.116], [5.747, 3.316, 7.116], [1.916, 7.739, 8.659], [3.83, 11.056, 8.659], [1.916, 1.105, 8.659], [3.83, 4.422, 8.659], [5.745, 7.739, 8.659], [0.001, 11.056, 8.659], [5.745, 1.105, 8.659], [0.001, 4.422, 8.659], [0.0, 6.633, 9.454], [1.915, 9.95, 9.454], [0.0, 0.0, 9.454], [1.915, 3.317, 9.454], [3.83, 6.633, 9.454], [5.745, 9.95, 9.454], [3.83, 0.0, 9.454], [5.745, 3.317, 9.454], [3.836, 8.746, 10.38], [5.709, 12.113, 10.356], [3.856, 2.167, 10.344], [5.737, 5.539, 10.449], [7.651, 8.889, 10.278], [1.951, 12.205, 10.331], [7.564, 2.273, 10.314], [2.023, 5.521, 10.358], [7.866, 6.723, 11.824], [2.022, 10.02, 11.794], [7.683, 13.344, 11.795], [1.884, 3.214, 11.794], [3.868, 6.642, 12.371], [5.671, 9.787, 11.99], [3.829, 13.28, 12.079], [5.501, 3.298, 12.161], [3.746, 8.926, 12.764], [5.752, 12.026, 12.632], [3.631, 2.149, 12.708], [5.922, 5.574, 12.759], [7.727, 8.957, 12.549], [1.863, 12.202, 12.686], [7.495, 2.222, 12.6], [1.912, 5.398, 12.667], [1.803, 8.708, 13.967], [3.839, 11.096, 13.673], [1.513, 1.371, 13.791], [3.22, 3.98, 13.91], [6.786, 7.429, 13.943], [7.685, 11.082, 13.162], [6.286, 0.48, 13.935], [7.699, 4.387, 13.196], [0.985, 1.661, 15.884], [3.055, 3.664, 15.913], [5.165, 5.493, 16.271], [1.839, 9.219, 15.935], [7.23, 7.36, 15.91], [4.052, 11.16, 15.831], [6.31, 13.16, 15.9], [5.812, 2.745, 16.053], [7.898, 4.539, 16.018], [2.402, 6.415, 16.122], [6.732, 10.295, 16.041], [4.547, 8.36, 16.093], [1.33, 12.084, 16.096], [3.625, 0.764, 16.07], [6.204, 4.327, 18.387], [0.691, 6.206, 18.332], [2.897, 8.076, 18.332], [7.307, 11.887, 18.32], [5.091, 10.003, 18.327], [1.863, 0.511, 18.307], [4.054, 2.414, 18.31], [6.805, 1.458, 18.247], [1.298, 3.342, 18.25], [3.422, 5.219, 18.338], [7.828, 9.044, 18.258], [5.665, 7.187, 18.326], [2.394, 10.919, 18.263], [4.596, 12.812, 18.253], [7.28, 3.059, 20.609], [1.809, 4.955, 20.609], [3.997, 6.85, 20.609], [0.714, 10.64, 20.609], [6.186, 8.745, 20.609], [2.903, 12.536, 20.609], [5.091, 1.164, 20.609], [7.827, 0.216, 20.609], [2.356, 2.112, 20.609], [4.544, 4.007, 20.609], [1.262, 7.798, 20.609], [6.733, 5.902, 20.609], [3.45, 9.693, 20.609], [5.638, 11.588, 20.609], [0.682, 1.833, 22.916], [2.871, 3.728, 22.916], [5.06, 5.623, 22.916], [1.777, 9.414, 22.916], [7.248, 7.518, 22.916], [3.965, 11.309, 22.916], [6.154, 13.204, 22.916], [5.606, 2.78, 22.916], [7.795, 4.676, 22.916], [2.324, 6.571, 22.916], [6.701, 10.361, 22.916], [4.512, 8.466, 22.916], [1.23, 12.257, 22.916], [3.418, 0.885, 22.916]]}, "structure_relaxed_by_DFT": {"cell_angstrom": [[7.66, 0.0, 0.0], [0.0, 13.267, 0.0], [0.0, 0.0, 28.417]], "elements": ["F", "F", "F", "F", "F", "F", "F", "F", "Ca", "Ca", "Ca", "Ca", "Ca", "Ca", "Ca", "Ca", "F", "F", "F", "F", "F", "F", "F", "F", "F", "F", "F", "F", "F", "F", "F", "F", "Ca", "Ca", "Ca", "Ca", "Ca", "Ca", "Ca", "Ca", "F", "F", "F", "F", "F", "F", "F", "F", "F", "F", "F", "F", "F", "F", "F", "F", "Ca", "Ca", "Ca", "Ca", "Ca", "Ca", "Ca", "Ca", "F", "F", "F", "F", "F", "F", "F", "F", "Ti", "Ti", "Ti", "Ti", "Ti", "Ti", "Ti", "Al", "Al", "Al", "Al", "Al", "Al", "Al", "Ti", "Ti", "Ti", "Ti", "Ti", "Ti", "Ti", "Al", "Al", "Al", "Al", "Al", "Al", "Al", "Ti", "Ti", "Ti", "Ti", "Ti", "Ti", "Ti", "Al", "Al", "Al", "Al", "Al", "Al", "Al", "Ti", "Ti", "Ti", "Ti", "Ti", "Ti", "Ti", "Al", "Al", "Al", "Al", "Al", "Al", "Al"], "positions_angstrom": [[3.834, 8.845, 5.5], [5.749, 12.162, 5.5], [3.834, 2.212, 5.5], [5.749, 5.528, 5.5], [0.004, 8.845, 5.5], [1.919, 12.162, 5.5], [0.004, 2.212, 5.5], [1.919, 5.528, 5.5], [1.916, 7.737, 6.313], [3.831, 11.054, 6.313], [1.916, 1.104, 6.313], [3.831, 4.42, 6.313], [5.746, 7.737, 6.313], [0.001, 11.054, 6.313], [5.746, 1.104, 6.313], [0.001, 4.42, 6.313], [0.002, 6.633, 7.116], [1.917, 9.95, 7.116], [0.002, 13.266, 7.116], [1.917, 3.316, 7.116], [3.832, 6.633, 7.116], [5.747, 9.95, 7.116], [3.832, 13.266, 7.116], [5.747, 3.316, 7.116], [1.916, 7.739, 8.659], [3.83, 11.056, 8.659], [1.916, 1.105, 8.659], [3.83, 4.422, 8.659], [5.745, 7.739, 8.659], [0.001, 11.056, 8.659], [5.745, 1.105, 8.659], [0.001, 4.422, 8.659], [0.0, 6.633, 9.454], [1.915, 9.95, 9.454], [0.0, 0.0, 9.454], [1.915, 3.317, 9.454], [3.83, 6.633, 9.454], [5.745, 9.95, 9.454], [3.83, 0.0, 9.454], [5.745, 3.317, 9.454], [3.827, 8.772, 10.246], [5.722, 12.123, 10.284], [3.84, 2.158, 10.223], [5.75, 5.548, 10.375], [7.643, 8.902, 10.184], [1.946, 12.174, 10.252], [7.59, 2.274, 10.208], [2.001, 5.488, 10.26], [7.963, 6.81, 11.716], [2.048, 9.968, 11.731], [7.741, 13.398, 11.686], [1.944, 3.159, 11.722], [3.835, 6.646, 12.088], [5.634, 9.745, 11.865], [3.815, 13.268, 11.914], [5.483, 3.214, 11.946], [3.743, 8.886, 12.713], [5.705, 12.007, 12.584], [3.663, 2.1, 12.666], [5.8, 5.526, 12.732], [7.716, 8.945, 12.482], [1.865, 12.203, 12.657], [7.496, 2.213, 12.518], [1.908, 5.393, 12.59], [1.794, 8.547, 13.866], [3.819, 11.081, 13.509], [1.537, 1.345, 13.678], [3.385, 4.049, 13.693], [6.657, 7.421, 13.746], [7.664, 11.099, 12.801], [6.28, 0.535, 13.735], [7.632, 4.412, 12.7], [1.01, 1.744, 15.721], [3.075, 3.74, 15.736], [5.16, 5.572, 16.127], [1.788, 9.279, 15.792], [7.153, 7.431, 15.726], [4.017, 11.211, 15.702], [6.304, 13.248, 15.736], [5.82, 2.823, 15.902], [7.896, 4.628, 15.842], [2.431, 6.441, 15.971], [6.738, 10.372, 15.858], [4.509, 8.424, 15.945], [1.308, 12.122, 15.938], [3.635, 0.821, 15.922], [6.212, 4.396, 18.231], [0.689, 6.285, 18.165], [2.88, 8.128, 18.164], [7.303, 11.936, 18.162], [5.091, 10.052, 18.162], [1.863, 0.56, 18.134], [4.053, 2.461, 18.147], [6.8, 1.524, 18.083], [1.303, 3.415, 18.084], [3.416, 5.271, 18.18], [7.805, 9.11, 18.094], [5.651, 7.261, 18.168], [2.373, 10.975, 18.101], [4.589, 12.872, 18.09], [7.261, 3.135, 20.423], [1.79, 5.031, 20.423], [3.978, 6.926, 20.423], [0.695, 10.716, 20.423], [6.166, 8.821, 20.423], [2.884, 12.612, 20.423], [5.072, 1.24, 20.423], [7.808, 0.293, 20.423], [2.337, 2.188, 20.423], [4.525, 4.083, 20.423], [1.242, 7.874, 20.423], [6.714, 5.978, 20.423], [3.431, 9.769, 20.423], [5.619, 11.664, 20.423], [0.663, 1.909, 22.731], [2.852, 3.804, 22.731], [5.04, 5.699, 22.731], [1.758, 9.49, 22.731], [7.229, 7.595, 22.731], [3.946, 11.385, 22.731], [6.135, 13.28, 22.731], [5.587, 2.856, 22.731], [7.776, 4.752, 22.731], [2.305, 6.647, 22.731], [6.682, 10.438, 22.731], [4.493, 8.542, 22.731], [1.21, 12.333, 22.731], [3.399, 0.961, 22.731]]}, "notes_on_the_results": {"warnings": ["The ceramic's highest atom, from which the height is taken, is one F that stands 0.48 Å higher than the top of the bare face. It needn't have risen alone."]}, "run_times": ["search of a film's placings with PET-MAD (128 atoms): 115 s on 16 vCPUs (AMD EPYC).", "r²SCAN+rVV10 relaxation of a slab, 5 runs (56 to 128 atoms): 28 to 514 s each on 16 vCPUs (AMD EPYC).", "r²SCAN+rVV10 levels of a slab (128 atoms): 53 s on 16 vCPUs (AMD EPYC)."]}